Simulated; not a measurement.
{"formula": "C21H17NO", "space_group": "Pc", "property": "Bader charges", "method": {"name": "r²SCAN+rVV10, with Bader's analysis of the density", "program": "our DFT code", "known_error": "In our tests on over 100 crystals, our DFT code's and VASP's mean charges of an element differed by 0.01 e in the median, and by about 0.3 e at most, in perchlorates, where our DFT code's match a calculation with all the electrons."}, "notes": ["Sites are numbered by element in the order of the structure's list, and are given only where an element's atoms differ by 0.05 e or more.", "A Bader charge is not an oxidation state: in a salt it's usually smaller, and in an alloy it also counts how the atoms share the space.", "Our own script averages the atoms' charges, and gives any maximum of the density on a bond between two like atoms of a non-metal or metalloid to those atoms.", "The remaining notes are on the crystal's structure and ground state.", "In a crystal of molecules, the gap in r²SCAN+rVV10 was typically 35 to 45% narrower than by G₀W₀ in our tests."], "structure": {"cell": {"a": 15.314, "b": 6.773, "c": 7.166, "beta": 93.75}, "sites": [["C", "2a", 0, 0.107, 0], ["C", "2a", 0.025, 0.3906, 0.2009], ["C", "2a", 0.0874, 0.1109, 0.9577], ["C", "2a", 0.1119, 0.3946, 0.157], ["C", "2a", 0.1433, 0.2554, 0.0351], ["C", "2a", 0.2702, 0.2469, 0.5298], ["C", "2a", 0.3039, 0.1283, 0.676], ["C", "2a", 0.3265, 0.3665, 0.435], ["C", "2a", 0.3929, 0.1293, 0.7282], ["C", "2a", 0.4155, 0.3668, 0.4862], ["C", "2a", 0.4502, 0.2481, 0.633], ["C", "2a", 0.5453, 0.2489, 0.6821], ["C", "2a", 0.579, 0.2326, 0.8682], ["C", "2a", 0.6037, 0.268, 0.5401], ["C", "2a", 0.6689, 0.2384, 0.9078], ["C", "2a", 0.6935, 0.2709, 0.5797], ["C", "2a", 0.7192, 0.2309, 0.0934], ["C", "2a", 0.7254, 0.2564, 0.7649], ["C", "2a", 0.8188, 0.2506, 0.8389], ["C", "2a", 0.876, 0.2463, 0.1759], ["C", "2a", 0.9682, 0.2487, 0.1197], ["H", "2a", 0.0008, 0.4973, 0.2978], ["H", "2a", 0.111, 0.0006, 0.8636], ["H", "2a", 0.155, 0.5072, 0.2184], ["H", "2a", 0.2115, 0.2591, 0.0018], ["H", "2a", 0.2007, 0.2458, 0.4898], ["H", "2a", 0.2609, 0.0322, 0.7489], ["H", "2a", 0.3017, 0.4602, 0.3207], ["H", "2a", 0.4181, 0.0335, 0.8405], ["H", "2a", 0.4585, 0.4618, 0.4124], ["H", "2a", 0.5348, 0.2189, 0.9801], ["H", "2a", 0.5778, 0.2763, 0.3957], ["H", "2a", 0.705, 0.1004, 0.176], ["H", "2a", 0.7072, 0.3614, 0.1784], ["H", "2a", 0.7389, 0.2808, 0.4701], ["H", "2a", 0.8543, 0.3858, 0.8092], ["H", "2a", 0.8531, 0.1259, 0.7809], ["H", "2a", 0.9574, -0.01, 0.9446], ["O", "2a", 0.8609, 0.2592, 0.3434], ["N", "2a", 0.8107, 0.2291, 0.0418]], "relaxed_in": "r²SCAN+rVV10", "starting_structure": "a measured one from the Crystallography Open Database"}, "values": {"mean_charges_e": {"C": 0.07, "H": 0.06, "O": -1.23, "N": -1.24}, "charges_of_unlike_sites_e": {"C1": -0.05, "C2": -0.03, "C3": -0.04, "C4": -0.04, "C5": -0.06, "C6": -0.06, "C7": -0.05, "C8": -0.05, "C9": -0.05, "C10": -0.05, "C11": -0.03, "C12": -0.02, "C13": -0.03, "C14": -0.04, "C15": -0.03, "C16": -0.04, "C17": 0.33, "C18": -0.05, "C19": 0.33, "C20": 1.5, "C21": -0.05, "H1": 0.08, "H2": 0.05, "H3": 0.05, "H4": 0.05, "H5": 0.05, "H6": 0.05, "H7": 0.06, "H8": 0.06, "H9": 0.05, "H10": 0.05, "H11": 0.04, "H12": 0.07, "H13": 0.06, "H14": 0.12, "H15": 0.07, "H16": 0.06, "H17": 0.1}, "mean_basin_volumes_Å3": {"C": 10.5, "H": 6.3, "O": 17.7, "N": 11.7}}, "ground_state": {"method": "r²SCAN+rVV10", "program": "our DFT code", "energy_above_hull_meV_per_atom": 163, "magnetic_order": "none"}, "notes_on_the_results": {"notes": ["The basins leave out 3% of the cell, where the density is under 0.001 electrons per bohr³.", "The remaining notes are on the crystal's structure and ground state.", "Its volume ends 7% smaller than in the measured structure from which it began. The calculation leaves out thermal and zero-point expansion."]}, "run_times": {"this_property": ["Our DFT code, r²SCAN+rVV10 single point with Bader charges (80 atoms, 60 k-points): 27 s on 16 vCPUs (AMD EPYC)."]}}